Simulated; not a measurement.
{"formula": "LuNi2B2C", "space_group": "I4/mmm", "property": "the elastic constants, and the bulk, shear and Young's moduli", "method": {"name": "small strains, starting from the crystal as relaxed in MS2", "program": "VASP 6.6.1", "run_in": "MS2", "as_run": ["VASP strained the relaxed crystal, in MS2."], "in_general": "The cell is strained slightly along each independent direction, its atoms are relaxed, and the elastic constants are read from the stresses, in the ground state's own method and magnetic order. The moduli are Hill's means for a dense polycrystal at 0 K. They say how a perfect crystal gives at first, and nothing of when it yields or breaks. Our DFT code, VASP or ABINIT gives the forces and stresses, and our own scripts fit the constants to them. Outside our DFT code they also relax the atoms, and they correct VASP's stress for its cutoff."}, "notes": ["VASP strained the relaxed crystal, in MS2."], "structure": {"cell": {"a": 3.437, "c": 10.512}, "sites": [["Lu", "2a", 0, 0, 0], ["Ni", "4d", 0, 0.5, 0.25], ["B", "4e", 0, 0, 0.3597], ["C", "2b", 0, 0, 0.5]], "relaxed_in": "MS2", "starting_structure": "a calculated one from the Materials Project"}, "values": {"bulk_modulus_in_GPa": 205, "shear_modulus_in_GPa": 85, "Young's_modulus_in_GPa": 224}, "notes_on_the_results": {"notes": ["Elastic constants in GPa (atoms relaxed under strains of about 2%, x along a and y in the plane of a and b): C₁₁ = 298, C₁₂ = 182, C₁₃ = 132, C₃₃ = 361, C₄₄ = 64.4, C₆₆ = 158.", "A polycrystal, by Hill's mean: bulk modulus 205 GPa, shear modulus 85.1 GPa, Young's modulus 224 GPa, Poisson's ratio 0.32."]}, "run_times": {"this_calculation": ["The learned potential PET-OMat, finite-difference Hessian to precondition DFT's relaxation, 4 runs (6 atoms): 10 to 11 s each on 4 vCPUs, summing to 43 s.", "VASP, MS2 relaxation in a fixed cell for the elastic constants, 4 runs (6 atoms, 20×20×20 k-mesh, 3 steps): 22 to 74 min each on 32 vCPUs, summing to 3.0 h.", "Together these used 96 vCPU-hours."]}}